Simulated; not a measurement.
{"material": "amorphous As₁₉S₇₃Te₈", "nominal_atomic_percent": {"As": 19.0, "S": 73.0, "Te": 8.0}, "how_its_cells_were_made": "A learned potential (a NEP) cooled 6 melts of about 100 atoms (starting temperature 1200 K) at 0.7 K/ps, under 0.3 GPa, and another, PET-MAD, annealed them. VASP, in r²SCAN+rVV10 without spin, then relaxed each glass's atoms and volume at 0 K. The melts were cooled under a load, which was chosen to bring six trial glasses near their measured densities. So fast a quench leaves more disorder than a real glass has, and the composition may really crystallise or unmix.", "cell": "Number 2 of 6. One cell's values scatter about the glass's.", "atoms_in_the_cell": {"As": 20, "S": 75, "Te": 8}, "structure": {"method": "A learned potential's quench, last relaxed in r²SCAN+rVV10 by our DFT code.", "cubic_cell_side_angstrom": 14.168, "positions_angstrom": {"As": [[0.55, 8.96, 7.65], [3.24, 7.46, 13.9], [9.74, 13.53, 1.07], [6.79, 8.62, 4.87], [10.1, 10.27, 10.81], [10.03, 2.89, 10.94], [8.09, 6.57, 7.86], [7.09, 4.31, 14.0], [11.83, 8.87, 5.41], [3.64, 12.86, 5.9], [0.9, 13.89, 3.97], [13.1, 6.81, 3.23], [12.19, 12.01, 6.79], [6.66, 9.63, 8.82], [6.29, 7.88, 1.14], [2.93, 0.46, 12.6], [12.71, 8.99, 0.95], [7.83, 10.99, 1.14], [6.6, 3.58, 10.72], [4.92, 11.32, 11.01]], "S": [[7.95, 0.29, 11.1], [2.51, 8.13, 11.82], [5.9, 11.67, 3.96], [6.03, 2.21, 7.11], [13.32, 3.76, 9.03], [1.53, 11.57, 12.8], [3.92, 11.22, 4.35], [12.0, 13.17, 4.82], [11.34, 7.48, 1.94], [10.98, 12.38, 10.7], [2.5, 8.14, 6.83], [13.42, 4.63, 2.72], [9.53, 1.37, 4.11], [9.65, 4.65, 3.41], [8.01, 8.68, 3.02], [11.6, 0.87, 8.73], [11.64, 7.28, 10.93], [11.73, 7.72, 7.36], [11.33, 12.3, 14.07], [0.56, 8.19, 12.36], [10.03, 4.45, 1.38], [4.32, 11.84, 0.21], [1.43, 12.88, 5.99], [0.4, 13.69, 9.5], [9.58, 10.31, 8.63], [6.8, 5.94, 2.32], [8.06, 12.86, 13.91], [2.21, 5.37, 13.72], [5.25, 6.78, 13.33], [8.59, 7.99, 6.14], [7.57, 1.68, 9.68], [12.18, 9.24, 10.62], [6.95, 0.65, 6.12], [8.59, 4.62, 11.25], [10.61, 10.77, 5.74], [11.64, 6.91, 12.9], [9.19, 11.99, 2.63], [9.32, 9.5, 0.2], [13.16, 0.7, 4.71], [2.98, 1.52, 0.46], [2.26, 1.49, 4.44], [6.18, 5.21, 5.62], [13.4, 0.3, 7.97], [2.37, 2.37, 11.45], [8.99, 0.88, 6.06], [4.6, 9.43, 9.84], [1.02, 1.79, 1.05], [6.09, 2.68, 12.73], [9.36, 1.18, 12.38], [0.13, 11.67, 9.75], [8.74, 3.0, 0.75], [7.0, 10.86, 5.48], [7.64, 7.77, 9.74], [5.33, 10.53, 13.17], [0.65, 4.45, 4.26], [0.37, 7.84, 1.77], [12.91, 12.24, 1.22], [5.65, 4.37, 1.61], [5.88, 6.23, 7.41], [2.45, 2.33, 8.17], [7.08, 11.32, 10.28], [3.97, 0.4, 4.31], [10.71, 3.03, 4.16], [0.94, 13.53, 12.9], [5.13, 3.46, 5.73], [1.64, 10.72, 8.66], [12.52, 10.66, 2.5], [2.4, 11.11, 0.44], [3.61, 6.87, 3.46], [0.1, 2.76, 13.68], [11.47, 3.6, 12.52], [11.48, 4.52, 8.54], [7.93, 8.14, 13.69], [13.88, 9.88, 5.66], [3.63, 2.07, 9.81]], "Te": [[10.16, 12.86, 8.46], [11.45, 5.48, 6.36], [0.68, 5.6, 9.43], [0.04, 5.79, 12.78], [2.53, 4.7, 7.57], [1.87, 8.18, 4.35], [2.81, 4.49, 3.25], [12.32, 1.33, 12.9]]}}, "density": {"method": "The volume that VASP's r²SCAN+rVV10 gave after the learned potential's quench.", "known_error": "It was about 4% under the measured density in 32 chalcogenide glasses and films.", "g_per_cm3": 2.88}, "thermal_conductivity": {"method": "Calculated by the harmonic theory of Allen and Feldman, in r²SCAN+rVV10 without spin, by our plane-wave PAW DFT code. That relaxed the cell's atoms again at its volume, to 0.003 eV/Å, and found its force constants by perturbation theory, at 300 eV and Γ. They were interpolated to 4×4×4 wavevectors. The long-ranged forces of the Born charges are left out in this cell, where the filled and empty levels at that k-point, which may be a defect's, lie within 0.5 eV, and the levels there are smeared by 0.05 eV. A mode's diffusivity sums its couplings to the others by the heat flux, and we gave that sum's delta function a Gaussian's standard deviation of 0.54 meV, which is four spacings of the lower half of the modes. The modes have Bose–Einstein statistics, and the structure is frozen at every temperature. Anharmonicity, the long free paths of sound waves, any electrons' heat and a film's interfaces are left out.", "known_error": "It usually reads low, and it failed its check on changes. For about 35 chalcogenide glasses and films at room temperature, it gave a median of about 0.75 of the measured value, and 0.6 to 1.15 for eight in ten. Most bulk selenides read about 0.7, as did Ge₂Sb₂Te₅, the best-measured film, while one laboratory's films and two Te-rich glasses mostly read high. It followed the changes among bulk Ge–Ga–Se glasses, but among like tellurides it did worse than assuming none. Other temperatures are unchecked, and many such glasses soften or crystallise below 600 K.", "at_300_k_w_per_m_k": 0.148, "along_x_y_and_z_at_300_k_w_per_m_k": [0.162, 0.153, 0.129], "by_temperature_w_per_m_k": {"100 K": 0.132, "150 K": 0.141, "200 K": 0.145, "250 K": 0.147, "300 K": 0.148, "400 K": 0.149, "500 K": 0.15, "600 K": 0.15}}, "run_times": ["r²SCAN+rVV10 relaxation, perturbation theory and Allen–Feldman sums in our DFT code (103 atoms): 644 s on 16 vCPUs (AMD EPYC)."]}